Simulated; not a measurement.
{"formula": "Hg2PaCl5", "space_group": "I4/mmm", "property": "Bader charges", "method": {"name": "r²SCAN+rVV10, with Bader's analysis of the density", "program": "our DFT code", "known_error": "In our tests on over 100 crystals, our DFT code's and VASP's mean charges of an element differed by 0.01 e in the median, and by about 0.3 e at most, in perchlorates, where our DFT code's match a calculation with all the electrons."}, "notes": ["Sites are numbered by element in the order of the structure's list, and are given only where an element's atoms differ by 0.05 e or more.", "A Bader charge is not an oxidation state: in a salt it's usually smaller, and in an alloy it also counts how the atoms share the space.", "Our own script averages the atoms' charges, and gives any maximum of the density on a bond between two like atoms of a non-metal or metalloid to those atoms.", "Electrons between the atoms, as in an electride, count as an atom's unless the density has a maximum there.", "The values leave out spin–orbit coupling.", "The remaining notes are on the crystal's structure and ground state.", "Few compounds of Pa have been made, so a missing competing phase is likelier than usual.", "A partly filled 5f shell has several states in r²SCAN, and a calculation can end in one that is up to 0.1 eV per atom above the lowest, with another gap and another ranking of the magnetic orders.", "r²SCAN+rVV10 can give a metal moments that are too large, or that the real one lacks, and can choose the wrong order."], "caution": "The crystal's structure or ground state is in some doubt; see the notes after the results.", "structure": {"cell": {"a": 9.589, "c": 5.495}, "sites": [["Hg", "4d", 0, 0.5, 0.25], ["Pa", "2a", 0, 0, 0], ["Cl", "2b", 0, 0, 0.5], ["Cl", "8h", 0.1872, 0.1872, 0]], "relaxed_in": "r²SCAN+rVV10", "starting_structure": "a calculated one from the Alexandria database"}, "values": {"mean_charges_e": {"Hg": 0.26, "Pa": 2.56, "Cl": -0.62}, "charges_of_unlike_sites_e": {"Cl1": -0.67, "Cl2": -0.6}, "mean_basin_volumes_Å3": {"Hg": 34.7, "Pa": 18.8, "Cl": 32.4}}, "ground_state": {"method": "r²SCAN+rVV10", "program": "our DFT code", "energy_above_hull_meV_per_atom": 67, "magnetic_order": "ferromagnetic", "kind_of_order_is_decided_in_this_method": false}, "notes_on_the_results": {"notes": ["The remaining notes are on the crystal's structure and ground state.", "The ground state's moments on protactinium are the spins alone, without the orbital moments that spin–orbit coupling brings. The real moments on protactinium, and their order, may be quite different, or they may vanish.", "The magnetic order is undecided, since the lowest states are too close to rank with confidence.", "r²SCAN puts the filled 5f levels of protactinium too high and the empty ones too low, which can close a gap, and then makes its magnetic order unreliable. Such salts are usually insulators, so the real crystal may well have a gap."]}, "run_times": {"this_property": ["Our DFT code, r²SCAN+rVV10 single point with Bader charges (8 atoms, 360 k-points, spin-polarised): 31 s on 16 vCPUs (Intel Xeon)."]}}